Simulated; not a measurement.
{"fragment": "I", "formula": "I", "covered_by": "CH3CH(CH3)O*, 6 in the cell, or 4.4 a nm²", "face": "C54-TiSi₂(111)", "about": "Part of a network of reactions for the thermal atomic layer deposition of TiSi2 on itself. The slab was cut from the crystal at rev-vdW-DF2's lattice (a = 4.805, b = 8.267, c = 8.541 Å), and is 6.9 Å thick, with its lowest 42% of atoms held and Si outermost. In rev-vdW-DF2 it had the lowest surface energy of 26 endings of 9 low-index faces that aren't polar, each in its smallest cell, at chemical potentials midway between those of the film's equilibria with its two neighbouring solids. In rev-vdW-DF2's tests of this slab with Cl, CO and an adatom, a finer k-mesh than the energies' moved an energy of adsorption by up to 0.01 eV (1.1%), a wider cell (where the site was the same) by 0.006 eV (0.5%), and more held layers by 0.04 eV (3.5%), where the percentages are of those energies' mean size. The film is taken to be this form of the crystal, though it may grow in another, or be amorphous.", "method": "Plane-wave PAW DFT in our DFT code. rev-vdW-DF2 made the structures and vibrations, from starts that learned potentials proposed, and r²SCAN+rVV10, optB88-vdW and RPBE are single points on those structures. optB88-vdW is close kin to rev-vdW-DF2, so their agreement shows little. RPBE has no dispersion, so it binds large fragments too weakly, to the slab and to each other. A star marks what is adsorbed. Energies are electronic, with no zero-point energy unless they say so. PET-MAD ran with D3 dispersion. The slab is Ti24Si48, with its lowest 30 atoms held, in a cell of 1.36 nm² by 25 Å, with a dipole correction. Its k-mesh is 2×2 shifted for structures and 3×3 for energies, which are extrapolated from a Gaussian smearing of 0.2 eV. Each energy had a search for lower electronic states. rev-vdW-DF2's also tested for a magnet, and the other methods have spin only where it found one. In a bond or a structure the slab's atoms are marked (s) and the layer's (l), and z is from the slab's highest atom under the layer alone. Atoms count as bonded within 1.22 times the sum of their covalent radii plus 0.1 Å, and hollows of different stacking aren't told apart. Wavenumbers are with the slab held still, so by the reduced mass the stretch of a bond to one of its atoms is too low, by up to about half where that atom is much the lighter. The layer is held still too, so the stretch of a heavy atom's bond to one of its light atoms can be several times too low. The layer's copies are spectators, and whatever the equation names is added to them. Every structure has that same count, which stay whole on the slab but are arranged anew, and its energy is taken against the layer alone, as its own search arranged it, which needn't be the lowest way. What is added can squeeze the spectators into the rest of a small cell, which can cost more than on a wide face at this coverage. Only a metal atom that is added, bare or in a complex, may bond to spectators, and not if one of its ligands is their like. Any other bond to one counts as another species, and so as another step. Whether such a layer would form, or last at a process's temperature, isn't tested here.", "the_layer_alone_in_rev-vdW-DF2": {"copies_by_their_bonds": {"O to 1 Si": 3, "O to 1 Si and 1 Ti": 3}, "it_rebuilds_the_face": "It moves atoms of the slab by up to about 1.1 Å."}, "known_errors": ["Against 9 binding energies of H, O and small molecules on Ru, Rh and Ir, derived from measurements, the mean absolute error was 0.33 eV (29% of the mean size) in rev-vdW-DF2, 0.49 (43%) in r²SCAN+rVV10, 0.33 (29%) in optB88-vdW and 0.29 (25%) in RPBE. In rev-vdW-DF2, all of them were too strong. RPBE's error is mostly that of NH₃ and two alkanes, which it binds too weakly or not at all. In rev-vdW-DF2, 7 differences between them of over 0.2 eV (0.61 on average) were 25% off, and 100% had the right sign. So rev-vdW-DF2 missed our pass mark (0.2 eV and 25%, with differences under 50% off and 85% right in sign). Trends between faces are barely tested. No measured case had a halogen, a precursor or a large ligand, or was on Mo or a compound.", "That check is of clean faces. Among spectators only two values were checked, water's binding among O on Ru and CO's barrier to burning among O on Rh (with 0.44 of a layer, against the measured 0.5), and the mean absolute error was 0.18 eV (20% of the mean size) in rev-vdW-DF2, 0.33 (37%) in r²SCAN+rVV10, 0.18 (21%) in optB88-vdW and 0.27 (30%) in RPBE. These are too few for a pass.", "A lower arrangement may exist. A fragment that is no step's reactant has seldom had such a start.", "Of 161 random states and tops on covered faces, a search twice as long from another seed found one lower by over 0.1 eV for 29 (18%), by 1.12 eV at most, and only a higher one for 25. It found one for 1 of the 2 that had none.", "In 14 random cases with no spin in the narrower cells, VASP's r²SCAN+rVV10 gave the saddles' heights over their two ends within 0.008 eV of this program's on average (1.0% of their mean size), and 0.04 eV at worst."], "search": "The learned potential PET-MAD relaxed 124 starts, and then 64 changes to the lowest. Some were set aside, as one of the slab's atoms left its site (1 start). Another learned potential relaxed the lowest again. DFT relaxed 5 of the proposed structures.", "reaction": "I(g) → I*", "its_energy_eV": {"covered": {"rev-vdW-DF2": -2.08, "r²SCAN+rVV10": -2.15, "optB88-vdW": -2.12, "RPBE": -1.0, "range": "1.15 eV, 63% of their mean size (0.07 eV without RPBE)", "signs": "agree"}, "clean": {"rev-vdW-DF2": -2.46, "r²SCAN+rVV10": -2.45, "optB88-vdW": -2.44, "RPBE": -1.97}}, "rise_from_the_clean_face_eV": {"rev-vdW-DF2": 0.39, "r²SCAN+rVV10": 0.3, "optB88-vdW": 0.32, "RPBE": 0.96, "range": "0.66 eV, 134% of their mean size (0.09 eV without RPBE)", "signs": "agree"}, "in_rev-vdW-DF2": {"bonded": "I to 1 Si and 1 Ti", "bonded_on_the_clean_face": "I to 1 Si and 1 Ti", "bonds_to_the_slab_Å": {"I1–Si(s)": [2.79], "I1–Ti(s)": [3.11]}, "bader_charge_e": -0.43, "work_function_eV": {"the_layer_alone": 3.34, "with_it": 3.5}, "wavenumbers_cm-1": "48 74 95", "to_the_nearest_spectators_Å": ["I1–H(l) 2.79", "I1–H(l) 2.90", "I1–H(l) 3.37"], "structure_Å": "I1 0.00 0.00 1.31; Ti(s) -1.18 -0.24 -1.56; Si(s) 0.03 2.01 -0.63; H(l) -2.65 0.58 1.97; H(l) 2.12 -1.76 2.23; H(l) 2.30 2.46 1.48"}, "notes_on_the_results": {"doubts": ["I*, with the layer, moves an atom of the slab by about 1.2 Å, so it doesn't simply lie on the face as that was cut."]}, "run_times": ["a search for a fragment's layers with the learned potential PET-MAD (204 atoms): 7,792 s on 16 vCPUs (AMD EPYC).", "anneals by molecular dynamics, and relaxations with a learned potential, and not DFT (138 atoms): 134 s on one shared H100.", "relaxations with a learned potential, and not DFT, 2 runs (138 to 139 atoms): 2 to 3 s each on one shared H100.", "rev-vdW-DF2 relaxation of a slab in our DFT code, 10 runs (138 to 139 atoms): 170 to 677 s each on 16 vCPUs (AMD EPYC, Intel Xeon).", "rev-vdW-DF2 single point on a slab in our DFT code, with a search for lower electronic states, 3 runs (138 to 139 atoms): 53 to 401 s each on 16 vCPUs (AMD EPYC).", "a search for a fragment's poses with the learned potential PET-MAD (73 atoms): 82 s on 16 vCPUs (AMD EPYC).", "a search for a fragment's poses among spectators with the learned potential PET-MAD (139 atoms): 913 s on 16 vCPUs (AMD EPYC).", "r²SCAN+rVV10 single point on a slab in our DFT code, with a search for lower electronic states, 2 runs (138 to 139 atoms): 128 to 217 s each on 16 vCPUs (AMD EPYC).", "optB88-vdW single point on a slab in our DFT code, with a search for lower electronic states, 2 runs (138 to 139 atoms): 49 to 77 s each on 16 vCPUs (AMD EPYC).", "RPBE single point on a slab in our DFT code, with a search for lower electronic states, 2 runs (138 to 139 atoms): 33 to 62 s each on 16 vCPUs (AMD EPYC).", "rev-vdW-DF2 force constants of an adsorbate by finite differences in our DFT code (139 atoms): 80 s on 16 vCPUs (AMD EPYC)."]}